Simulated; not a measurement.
{"material": "amorphous Al₀.₅Ti₀.₅O₁.₅N₀.₁₇ on 3C-SiC", "family": "amorphous insulators on silicon, germanium and other cubic channels", "design": {"channel": "3C-SiC", "host": "Ti", "guest": "Al", "share": 0.5, "nitrogen": 0.1}, "what": "one periodic stack of amorphous Al₀.₅Ti₀.₅O₁.₅N₀.₁₇ and 3C-SiC(001), with two interfaces", "formula": "Al17Ti17C60N7O69Si70", "method": "A stack is periodic, with two abrupt interfaces on 3C-SiC(001), and has no native oxide, interlayer, hydrogen or fixed charge. Both of the channel's faces end in Si. The insulator has just enough extra anions to take the electrons of the faces' cut bonds. The insulator was melted and quenched between the faces by the learned potential PET-MAD, with every mass set to 25 u, under restraints that keep the channel whole, its back bonds free of anions, the anions apart and the film unpolarised. Then r²SCAN relaxed it for up to about eight steps at one k-point, with the channel's inner planes held, and lined up the two sides by the potentials at their atoms. The insulator's edges are medians over 6 cells of the glass alone, which PET-MAD quenched and r²SCAN relaxed. They are from PBE0 with 1/ε∞ of exact exchange, in one snapshot of PET-MAD's zero-point and 300 K vibrations. The channel's edges are HSE06's at r²SCAN's lattice, with the valence edge raised as spin–orbit coupling raises r²SCAN's. The code is our DFT code, but for the channel's lattice and spin–orbit shift and the glass's ε∞, which are VASP's.", "check_against_measurements": {"summary": "This method failed its check, against internal photoemission from one group on 12 channels and photoemission from seven groups on silicon. Between channels, a change in the insulator's conduction edge over the channel's valence edge was 0.68 eV off (root mean square), where 0.5 was allowed and predicting no change gives 0.70. A change of insulator was 0.69 eV off for electrons, against 0.64, and 0.87 for holes, against 0.92. Without silica, both were about twice as far off as predicting no change. Against internal photoemission, the conduction edges of insulators other than silica lay 0.5 eV too low on silicon, on average, and 0.5 eV too high on germanium. Barriers for holes were 0.7 eV too high on average, and Al₂O₃'s and HfO₂'s on silicon 0.9 to 2.3 eV too high. Nine of the alloy channels weren't compared, SiGe among them. The channel's gap, which the barrier for electrons subtracts, is unchecked, as are the density, the permittivity and the bonds.", "properties": {}}, "caveats": ["The potential feels no long-range field, and it sets where the ions near the interface end up, and so the interface's dipole. Melting eight pairs again in r²SCAN moved their mean barriers by up to 0.7 eV, and the standard errors leave that out.", "A stack has a gap if r²SCAN gives it over 0.3 eV at its one k-point. The others are averaged in, and the mean is unsound if they are the majority.", "By our own rule, a cell is partly crystallised if its cations' strongest Bragg peak is over half a perfect crystal's. Glassy ones have 0.15 to 0.4 of it, and some lie between.", "The hybrid's gaps of these glasses can miss those of real films by about 2 eV either way. Silica's is 9.9 eV against a measured 8.9 (Afanas'ev and Stesmans, 2000)."], "this_stack": {"electron_barrier_ev": 1.516, "hole_barrier_ev": 1.13, "r2scan_gap_at_one_k_point_ev": 1.923}, "mean_of_all_stacks": {"electron_barrier_ev": 0.93, "hole_barrier_ev": 1.72, "percent_with_a_gap": 100.0}, "partly_crystallised": false, "strongest_bragg_peak_of_the_cations": 0.404, "mean_atom_of_the_channel_faces": {"bonds_to_insulator_anions": 2.1, "bonds_to_insulator_cations": 0.0, "bonds_along_the_face": 0.0, "share_with_under_four_bonds": 0.0}, "largest_force_left_ev_angstrom": 0.123, "quench_ps": 14.4, "structure_from_learned_potential": {"lattice_angstrom": [[8.708, 4.354, 0.0], [-4.354, 8.708, 0.0], [0.0, 0.0, 29.852]], "sites_fractional": [["Si", 0.9629, 0.0031, 0.4386], ["Si", 0.3249, 0.1056, 0.441], ["Si", 0.2028, 0.4075, 0.4372], ["Si", 0.4987, 0.4986, 0.4356], ["Si", 0.4001, 0.802, 0.4334], ["Si", 0.6879, 0.8976, 0.4311], ["Si", 0.6109, 0.2038, 0.4341], ["Si", 0.9011, 0.3012, 0.4341], ["Si", 0.7875, 0.5952, 0.4346], ["Si", 0.086, 0.6995, 0.4543], ["C", 0.2508, 0.2489, 0.4038], ["C", 0.3535, 0.9552, 0.4009], ["C", 0.4498, 0.6502, 0.4004], ["C", 0.5525, 0.3513, 0.3996], ["C", 0.6487, 0.0514, 0.3981], ["C", 0.7427, 0.7466, 0.3992], ["C", 0.8479, 0.4493, 0.3995], ["C", 0.9469, 0.1508, 0.3995], ["C", 0.045, 0.8524, 0.4079], ["C", 0.1461, 0.5571, 0.4043], ["Si", 0.1024, 0.1984, 0.3652], ["Si", 0.1956, 0.9011, 0.3674], ["Si", 0.2945, 0.6013, 0.3655], ["Si", 0.3991, 0.2998, 0.3647], ["Si", 0.4983, 0.0013, 0.3629], ["Si", 0.5966, 0.6982, 0.3628], ["Si", 0.7, 0.3999, 0.3631], ["Si", 0.7998, 0.1003, 0.3625], ["Si", 0.9012, 0.7996, 0.366], ["Si", 0.0019, 0.5029, 0.3654], ["C", 0.15, 0.05, 0.3282], ["C", 0.45, 0.15, 0.3282], ["C", 0.35, 0.45, 0.3282], ["C", 0.65, 0.55, 0.3282], ["C", 0.55, 0.85, 0.3282], ["C", 0.85, 0.95, 0.3282], ["C", 0.75, 0.25, 0.3282], ["C", 0.05, 0.35, 0.3282], ["C", 0.95, 0.65, 0.3282], ["C", 0.25, 0.75, 0.3282], ["Si", 0.0, 0.0, 0.2917], ["Si", 0.3, 0.1, 0.2917], ["Si", 0.2, 0.4, 0.2917], ["Si", 0.5, 0.5, 0.2917], ["Si", 0.4, 0.8, 0.2917], ["Si", 0.7, 0.9, 0.2917], ["Si", 0.6, 0.2, 0.2917], ["Si", 0.9, 0.3, 0.2917], ["Si", 0.8, 0.6, 0.2917], ["Si", 0.1, 0.7, 0.2917], ["C", 0.25, 0.25, 0.2552], ["C", 0.35, 0.95, 0.2552], ["C", 0.45, 0.65, 0.2552], ["C", 0.55, 0.35, 0.2552], ["C", 0.65, 0.05, 0.2552], ["C", 0.75, 0.75, 0.2552], ["C", 0.85, 0.45, 0.2552], ["C", 0.95, 0.15, 0.2552], ["C", 0.05, 0.85, 0.2552], ["C", 0.15, 0.55, 0.2552], ["Si", 0.1, 0.2, 0.2188], ["Si", 0.2, 0.9, 0.2188], ["Si", 0.3, 0.6, 0.2188], ["Si", 0.4, 0.3, 0.2188], ["Si", 0.5, 1.0, 0.2188], ["Si", 0.6, 0.7, 0.2188], ["Si", 0.7, 0.4, 0.2188], ["Si", 0.8, 0.1, 0.2188], ["Si", 0.9, 0.8, 0.2188], ["Si", 1.0, 0.5, 0.2188], ["C", 0.15, 0.05, 0.1823], ["C", 0.45, 0.15, 0.1823], ["C", 0.35, 0.45, 0.1823], ["C", 0.65, 0.55, 0.1823], ["C", 0.55, 0.85, 0.1823], ["C", 0.85, 0.95, 0.1823], ["C", 0.75, 0.25, 0.1823], ["C", 0.05, 0.35, 0.1823], ["C", 0.95, 0.65, 0.1823], ["C", 0.25, 0.75, 0.1823], ["Si", 0.0, 0.0, 0.1459], ["Si", 0.3, 0.1, 0.1459], ["Si", 0.2, 0.4, 0.1459], ["Si", 0.5, 0.5, 0.1459], ["Si", 0.4, 0.8, 0.1459], ["Si", 0.7, 0.9, 0.1459], ["Si", 0.6, 0.2, 0.1459], ["Si", 0.9, 0.3, 0.1459], ["Si", 0.8, 0.6, 0.1459], ["Si", 0.1, 0.7, 0.1459], ["C", 0.25, 0.25, 0.1094], ["C", 0.35, 0.95, 0.1094], ["C", 0.45, 0.65, 0.1094], ["C", 0.55, 0.35, 0.1094], ["C", 0.65, 0.05, 0.1094], ["C", 0.75, 0.75, 0.1094], ["C", 0.85, 0.45, 0.1094], ["C", 0.95, 0.15, 0.1094], ["C", 0.05, 0.85, 0.1094], ["C", 0.15, 0.55, 0.1094], ["Si", 0.0957, 0.1988, 0.0721], ["Si", 0.1973, 0.9015, 0.0726], ["Si", 0.3057, 0.6005, 0.072], ["Si", 0.4021, 0.3009, 0.073], ["Si", 0.4994, 0.9989, 0.0736], ["Si", 0.5961, 0.6993, 0.0714], ["Si", 0.6997, 0.4017, 0.0724], ["Si", 0.8044, 0.0976, 0.0727], ["Si", 0.9004, 0.7992, 0.0735], ["Si", 0.9992, 0.5019, 0.074], ["C", 0.1402, 0.0504, 0.0332], ["C", 0.4492, 0.1498, 0.0378], ["C", 0.3595, 0.4499, 0.0332], ["C", 0.6488, 0.5517, 0.0325], ["C", 0.5462, 0.8506, 0.0353], ["C", 0.8511, 0.9457, 0.0367], ["C", 0.7539, 0.249, 0.0363], ["C", 0.0491, 0.3542, 0.0375], ["C", 0.9498, 0.6492, 0.0371], ["C", 0.2533, 0.7516, 0.0373], ["Si", 0.9966, 0.9666, 0.9945], ["Si", 0.2945, 0.112, 0.0017], ["Si", 0.2015, 0.3987, 0.0021], ["Si", 0.5173, 0.4711, 0.9929], ["Si", 0.3877, 0.8281, 0.9989], ["Si", 0.7002, 0.8974, 0.0009], ["Si", 0.6055, 0.1808, 0.0031], ["Si", 0.8947, 0.3267, 0.0016], ["Si", 0.7986, 0.6202, 0.9979], ["Si", 0.1077, 0.6859, 0.0034], ["O", 0.0798, 0.6331, 0.6538], ["N", 0.4451, 0.6789, 0.5265], ["Al", 0.7257, 0.6448, 0.7625], ["Al", 0.2089, 0.7542, 0.6747], ["O", 0.2342, 0.3778, 0.6706], ["Al", 0.1166, 0.9783, 0.5198], ["O", 0.2494, 0.2565, 0.9751], ["O", 0.7335, 0.9162, 0.8717], ["O", 0.1409, 0.8442, 0.7201], ["O", 0.7029, 0.7861, 0.7991], ["O", 0.8556, 0.7579, 0.6203], ["Ti", 0.9053, 0.7811, 0.5571], ["O", 0.3853, 0.4191, 0.6084], ["O", 0.9955, 0.0867, 0.4861], ["O", 0.6286, 0.46, 0.562], ["O", 0.9928, 0.7133, 0.7956], ["O", 0.2727, 0.644, 0.5884], ["N", 0.7993, 0.4988, 0.7901], ["O", 0.2833, 0.2296, 0.8169], ["Ti", 0.3982, 0.6441, 0.9023], ["O", 0.3622, 0.451, 0.8783], ["O", 0.3434, 0.9753, 0.9747], ["O", 0.1547, 0.5427, 0.9759], ["O", 0.1134, 0.4978, 0.8211], ["O", 0.9787, 0.5507, 0.8986], ["Al", 0.3491, 0.9666, 0.6003], ["O", 0.8426, 0.4717, 0.9736], ["Al", 0.9787, 0.5284, 0.7799], ["Al", 0.4481, 0.1643, 0.8336], ["Ti", 0.8484, 0.089, 0.6609], ["O", 0.693, 0.0937, 0.5387], ["O", 0.4751, 0.1572, 0.4623], ["N", 0.734, 0.8001, 0.5439], ["Al", 0.3811, 0.2698, 0.6509], ["O", 0.6442, 0.5469, 0.461], ["O", 0.4185, 0.1362, 0.6111], ["O", 0.8952, 0.3006, 0.5411], ["Ti", 0.2113, 0.3612, 0.8502], ["Ti", 0.1423, 0.0421, 0.6884], ["O", 0.9578, 0.8125, 0.8753], ["O", 0.5093, 0.9175, 0.5756], ["O", 0.4538, 0.1941, 0.8948], ["Ti", 0.0261, 0.4485, 0.5302], ["O", 0.3366, 0.6308, 0.6781], ["Al", 0.6806, 0.8184, 0.6081], ["Al", 0.8527, 0.8526, 0.8277], ["O", 0.2957, 0.1564, 0.6932], ["N", 0.795, 0.2086, 0.7074], ["Al", 0.8414, 0.8718, 0.9181], ["O", 0.0605, 0.8045, 0.5039], ["Al", 0.8682, 0.1166, 0.5313], ["Ti", 0.8994, 0.1337, 0.7565], ["Ti", 0.1946, 0.3235, 0.7303], ["O", 0.5658, 0.3131, 0.9719], ["Ti", 0.9204, 0.3757, 0.9086], ["Ti", 0.6169, 0.1045, 0.5945], ["Al", 0.5864, 0.8674, 0.839], ["O", 0.0625, 0.2944, 0.8793], ["Ti", 0.4798, 0.5698, 0.5811], ["N", 0.7346, 0.2501, 0.6179], ["Al", 0.736, 0.3551, 0.8211], ["O", 0.0858, 0.1618, 0.742], ["O", 0.9172, 0.958, 0.7856], ["O", 0.9666, 0.9822, 0.559], ["O", 0.5597, 0.3129, 0.8291], ["O", 0.6489, 0.0419, 0.9754], ["O", 0.9292, 0.973, 0.7036], ["O", 0.9212, 0.0048, 0.948], ["O", 0.4947, 0.0034, 0.8198], ["O", 0.5072, 0.7278, 0.8658], ["O", 0.5698, 0.678, 0.6184], ["Al", 0.5597, 0.8275, 0.5258], ["O", 0.8047, 0.4868, 0.6502], ["O", 0.7574, 0.249, 0.4603], ["O", 0.7444, 0.3639, 0.8838], ["O", 0.5469, 0.8574, 0.4637], ["O", 0.2464, 0.9061, 0.5552], ["O", 0.3395, 0.4248, 0.7526], ["O", 0.3564, 0.4445, 0.461], ["O", 0.4016, 0.731, 0.9568], ["O", 0.0659, 0.8202, 0.9746], ["O", 0.2669, 0.7625, 0.4628], ["O", 0.2418, 0.0548, 0.4833], ["O", 0.255, 0.9096, 0.6471], ["Al", 0.8975, 0.6398, 0.6636], ["Ti", 0.4412, 0.513, 0.7107], ["N", 0.7583, 0.7654, 0.966], ["O", 0.8181, 0.9409, 0.4608], ["O", 0.5164, 0.5176, 0.9396], ["O", 0.8401, 0.2182, 0.8046], ["O", 0.2292, 0.7017, 0.881], ["Ti", 0.206, 0.4997, 0.6238], ["Al", 0.7111, 0.3394, 0.6736], ["Al", 0.9742, 0.8335, 0.7442], ["O", 0.1482, 0.572, 0.4999], ["O", 0.5273, 0.3577, 0.6804], ["O", 0.9207, 0.6337, 0.4641], ["O", 0.0429, 0.1205, 0.6457], ["N", 0.6991, 0.9868, 0.6347], ["Ti", 0.0669, 0.6623, 0.8596], ["O", 0.0564, 0.4417, 0.735], ["O", 0.914, 0.5662, 0.558], ["O", 0.045, 0.3545, 0.4636], ["Ti", 0.5337, 0.3519, 0.8948], ["Ti", 0.2629, 0.7167, 0.5313], ["Ti", 0.7844, 0.4083, 0.586], ["O", 0.9432, 0.2549, 0.9563], ["O", 0.8613, 0.6985, 0.7197], ["O", 0.1215, 0.4037, 0.5795], ["O", 0.5779, 0.6065, 0.7325]]}, "structure_after_r2scan": {"lattice_angstrom": [[8.708, 4.354, 0.0], [-4.354, 8.708, 0.0], [0.0, 0.0, 29.852]], "sites_fractional": [["Si", 0.9655, 0.0021, 0.4391], ["Si", 0.326, 0.1036, 0.4416], ["Si", 0.2043, 0.4065, 0.4374], ["Si", 0.5005, 0.4983, 0.4354], ["Si", 0.4019, 0.8006, 0.4336], ["Si", 0.6896, 0.8975, 0.4314], ["Si", 0.6109, 0.2034, 0.4342], ["Si", 0.9002, 0.3006, 0.4342], ["Si", 0.7891, 0.5948, 0.4346], ["Si", 0.0876, 0.6966, 0.4541], ["C", 0.2511, 0.2472, 0.4043], ["C", 0.3548, 0.9538, 0.4014], ["C", 0.4511, 0.65, 0.4003], ["C", 0.5533, 0.3507, 0.3996], ["C", 0.6491, 0.0507, 0.3984], ["C", 0.7437, 0.7466, 0.3994], ["C", 0.8487, 0.449, 0.3996], ["C", 0.9477, 0.1499, 0.4001], ["C", 0.0468, 0.8521, 0.4083], ["C", 0.1469, 0.5558, 0.4045], ["Si", 0.1024, 0.1981, 0.3655], ["Si", 0.1965, 0.9008, 0.3676], ["Si", 0.2952, 0.601, 0.3657], ["Si", 0.3994, 0.2994, 0.3651], ["Si", 0.4988, 0.0012, 0.3631], ["Si", 0.5978, 0.6983, 0.3629], ["Si", 0.7005, 0.3999, 0.3633], ["Si", 0.8002, 0.1002, 0.3629], ["Si", 0.9019, 0.8, 0.3663], ["Si", 0.0024, 0.5024, 0.3656], ["C", 0.15, 0.05, 0.3282], ["C", 0.45, 0.15, 0.3282], ["C", 0.35, 0.45, 0.3282], ["C", 0.65, 0.55, 0.3282], ["C", 0.55, 0.85, 0.3282], ["C", 0.85, 0.95, 0.3282], ["C", 0.75, 0.25, 0.3282], ["C", 0.05, 0.35, 0.3282], ["C", 0.95, 0.65, 0.3282], ["C", 0.25, 0.75, 0.3282], ["Si", 0.0, 0.0, 0.2917], ["Si", 0.3, 0.1, 0.2917], ["Si", 0.2, 0.4, 0.2917], ["Si", 0.5, 0.5, 0.2917], ["Si", 0.4, 0.8, 0.2917], ["Si", 0.7, 0.9, 0.2917], ["Si", 0.6, 0.2, 0.2917], ["Si", 0.9, 0.3, 0.2917], ["Si", 0.8, 0.6, 0.2917], ["Si", 0.1, 0.7, 0.2917], ["C", 0.25, 0.25, 0.2552], ["C", 0.35, 0.95, 0.2552], ["C", 0.45, 0.65, 0.2552], ["C", 0.55, 0.35, 0.2552], ["C", 0.65, 0.05, 0.2552], ["C", 0.75, 0.75, 0.2552], ["C", 0.85, 0.45, 0.2552], ["C", 0.95, 0.15, 0.2552], ["C", 0.05, 0.85, 0.2552], ["C", 0.15, 0.55, 0.2552], ["Si", 0.1, 0.2, 0.2188], ["Si", 0.2, 0.9, 0.2188], ["Si", 0.3, 0.6, 0.2188], ["Si", 0.4, 0.3, 0.2188], ["Si", 0.5, 1.0, 0.2188], ["Si", 0.6, 0.7, 0.2188], ["Si", 0.7, 0.4, 0.2188], ["Si", 0.8, 0.1, 0.2188], ["Si", 0.9, 0.8, 0.2188], ["Si", 1.0, 0.5, 0.2188], ["C", 0.15, 0.05, 0.1823], ["C", 0.45, 0.15, 0.1823], ["C", 0.35, 0.45, 0.1823], ["C", 0.65, 0.55, 0.1823], ["C", 0.55, 0.85, 0.1823], ["C", 0.85, 0.95, 0.1823], ["C", 0.75, 0.25, 0.1823], ["C", 0.05, 0.35, 0.1823], ["C", 0.95, 0.65, 0.1823], ["C", 0.25, 0.75, 0.1823], ["Si", 0.0, 0.0, 0.1459], ["Si", 0.3, 0.1, 0.1459], ["Si", 0.2, 0.4, 0.1459], ["Si", 0.5, 0.5, 0.1459], ["Si", 0.4, 0.8, 0.1459], ["Si", 0.7, 0.9, 0.1459], ["Si", 0.6, 0.2, 0.1459], ["Si", 0.9, 0.3, 0.1459], ["Si", 0.8, 0.6, 0.1459], ["Si", 0.1, 0.7, 0.1459], ["C", 0.25, 0.25, 0.1094], ["C", 0.35, 0.95, 0.1094], ["C", 0.45, 0.65, 0.1094], ["C", 0.55, 0.35, 0.1094], ["C", 0.65, 0.05, 0.1094], ["C", 0.75, 0.75, 0.1094], ["C", 0.85, 0.45, 0.1094], ["C", 0.95, 0.15, 0.1094], ["C", 0.05, 0.85, 0.1094], ["C", 0.15, 0.55, 0.1094], ["Si", 0.0959, 0.1985, 0.0721], ["Si", 0.1974, 0.901, 0.0724], ["Si", 0.3059, 0.6002, 0.072], ["Si", 0.4024, 0.3003, 0.073], ["Si", 0.4995, 0.9982, 0.0735], ["Si", 0.5965, 0.6989, 0.0714], ["Si", 0.6999, 0.4011, 0.0726], ["Si", 0.8047, 0.0971, 0.0728], ["Si", 0.9008, 0.7991, 0.0734], ["Si", 0.9994, 0.5017, 0.0741], ["C", 0.1401, 0.0501, 0.0333], ["C", 0.4495, 0.149, 0.0381], ["C", 0.3603, 0.4493, 0.0335], ["C", 0.6491, 0.5508, 0.033], ["C", 0.5465, 0.8496, 0.0354], ["C", 0.8518, 0.9459, 0.0367], ["C", 0.7541, 0.2486, 0.0368], ["C", 0.0497, 0.3539, 0.0379], ["C", 0.9504, 0.6486, 0.0373], ["C", 0.2539, 0.7508, 0.0374], ["Si", 0.9971, 0.9664, 0.9944], ["Si", 0.295, 0.1105, 0.0021], ["Si", 0.2023, 0.398, 0.0027], ["Si", 0.5181, 0.4707, 0.9937], ["Si", 0.3887, 0.826, 0.999], ["Si", 0.7008, 0.8964, 0.0011], ["Si", 0.606, 0.1801, 0.0038], ["Si", 0.8955, 0.3252, 0.0025], ["Si", 0.7994, 0.6175, 0.9984], ["Si", 0.1082, 0.6857, 0.0038], ["O", 0.0868, 0.6186, 0.6545], ["N", 0.4531, 0.6681, 0.5275], ["Al", 0.7327, 0.6302, 0.7633], ["Al", 0.2164, 0.7385, 0.6753], ["O", 0.2366, 0.3585, 0.67], ["Al", 0.1235, 0.9689, 0.5204], ["O", 0.2501, 0.2557, 0.9759], ["O", 0.7387, 0.9051, 0.8717], ["O", 0.1476, 0.8293, 0.7206], ["O", 0.7093, 0.7729, 0.7995], ["O", 0.862, 0.7439, 0.621], ["Ti", 0.9129, 0.77, 0.558], ["O", 0.3925, 0.4072, 0.6095], ["O", 0.0008, 0.0785, 0.4875], ["O", 0.6354, 0.4463, 0.5626], ["O", 0.9983, 0.6999, 0.7963], ["O", 0.2769, 0.632, 0.5882], ["N", 0.807, 0.4857, 0.7917], ["O", 0.2901, 0.2174, 0.8203], ["Ti", 0.4021, 0.6381, 0.9028], ["O", 0.3679, 0.4427, 0.88], ["O", 0.3438, 0.9736, 0.9754], ["O", 0.1561, 0.5423, 0.9768], ["O", 0.1206, 0.4854, 0.8219], ["O", 0.987, 0.5382, 0.8997], ["Al", 0.3583, 0.9526, 0.6009], ["O", 0.8436, 0.4688, 0.9744], ["Al", 0.9864, 0.5138, 0.7809], ["Al", 0.455, 0.1534, 0.836], ["Ti", 0.8586, 0.0746, 0.6613], ["O", 0.7011, 0.0815, 0.5398], ["O", 0.476, 0.157, 0.4625], ["N", 0.7421, 0.7878, 0.5447], ["Al", 0.3878, 0.255, 0.6516], ["O", 0.6456, 0.547, 0.4608], ["O", 0.4268, 0.1219, 0.6122], ["O", 0.9018, 0.2891, 0.5427], ["Ti", 0.2183, 0.3507, 0.8523], ["Ti", 0.1523, 0.0259, 0.6894], ["O", 0.962, 0.8002, 0.8764], ["O", 0.5196, 0.9036, 0.5768], ["O", 0.4618, 0.1864, 0.897], ["Ti", 0.0343, 0.4376, 0.5306], ["O", 0.3414, 0.612, 0.6783], ["Al", 0.6869, 0.8053, 0.6087], ["Al", 0.8591, 0.839, 0.8282], ["O", 0.3049, 0.1403, 0.6943], ["N", 0.8073, 0.1968, 0.7079], ["Al", 0.846, 0.8647, 0.9185], ["O", 0.0656, 0.7963, 0.505], ["Al", 0.8762, 0.1056, 0.533], ["Ti", 0.9072, 0.1201, 0.7573], ["Ti", 0.1996, 0.308, 0.7299], ["O", 0.5661, 0.3119, 0.9726], ["Ti", 0.9266, 0.3632, 0.9091], ["Ti", 0.6263, 0.0932, 0.5954], ["Al", 0.593, 0.8557, 0.839], ["O", 0.0689, 0.281, 0.8808], ["Ti", 0.4886, 0.5575, 0.5813], ["N", 0.7444, 0.2358, 0.6187], ["Al", 0.7416, 0.3417, 0.8218], ["O", 0.0959, 0.145, 0.7433], ["O", 0.9244, 0.9434, 0.7859], ["O", 0.9744, 0.9715, 0.5606], ["O", 0.5654, 0.3013, 0.8307], ["O", 0.6497, 0.0417, 0.9764], ["O", 0.9358, 0.9593, 0.7043], ["O", 0.9221, 0.0011, 0.9475], ["O", 0.5004, 0.9928, 0.8212], ["O", 0.5122, 0.7167, 0.8655], ["O", 0.5769, 0.6639, 0.6194], ["Al", 0.5676, 0.817, 0.5261], ["O", 0.8125, 0.4721, 0.6507], ["O", 0.7569, 0.249, 0.4604], ["O", 0.7506, 0.3537, 0.8844], ["O", 0.5496, 0.8545, 0.4646], ["O", 0.2554, 0.8952, 0.5554], ["O", 0.347, 0.4054, 0.7522], ["O", 0.3583, 0.4438, 0.4606], ["O", 0.4045, 0.7288, 0.9568], ["O", 0.0673, 0.8197, 0.9749], ["O", 0.2713, 0.7577, 0.4639], ["O", 0.2463, 0.0499, 0.4844], ["O", 0.2642, 0.8933, 0.6476], ["Al", 0.9049, 0.6254, 0.6639], ["Ti", 0.4495, 0.4966, 0.7111], ["N", 0.7596, 0.7629, 0.9668], ["O", 0.8199, 0.9403, 0.461], ["O", 0.5206, 0.5152, 0.9403], ["O", 0.8444, 0.2031, 0.8052], ["O", 0.2321, 0.6918, 0.882], ["Ti", 0.2156, 0.4858, 0.6239], ["Al", 0.7196, 0.3255, 0.6743], ["Al", 0.9805, 0.8191, 0.7446], ["O", 0.1519, 0.5638, 0.5], ["O", 0.5353, 0.3418, 0.6809], ["O", 0.9226, 0.6329, 0.4643], ["O", 0.0534, 0.1065, 0.647], ["N", 0.7098, 0.9735, 0.635], ["Ti", 0.0711, 0.6501, 0.8602], ["O", 0.0621, 0.4267, 0.7359], ["O", 0.9211, 0.5539, 0.5584], ["O", 0.0457, 0.3511, 0.4639], ["Ti", 0.5407, 0.3447, 0.8967], ["Ti", 0.2698, 0.7059, 0.5314], ["Ti", 0.7917, 0.3952, 0.5865], ["O", 0.9451, 0.2491, 0.958], ["O", 0.868, 0.6842, 0.7201], ["O", 0.1328, 0.3896, 0.5789], ["O", 0.5837, 0.5919, 0.7337]]}, "definitions": "The barrier for holes is the channel's valence edge less the insulator's, and that for electrons is the insulator's conduction edge less the channel's. By our own rule, the glass's valence edge passes over one filled level for every 20 anions, which in oxides usually puts it 0.2 to 0.7 eV under the highest, and with nitrogen can put it further. Its conduction edge passes over up to as many empty levels that are spread over fewer than ten atoms.", "run_times": ["r²SCAN and HSE06 on the channel's crystal in our DFT code (8 atoms): 9 s on 16 vCPUs (AMD EPYC).", "melt, quench and vibrations of the glass with PET-MAD, 6 runs (112 atoms): 2,227 to 2,305 s each on 4 vCPUs (AMD EPYC).", "r²SCAN relaxation of the glass in our DFT code, 6 runs (112 atoms): 220 to 938 s each on 16 vCPUs (AMD EPYC).", "levels of the glass in our DFT code, once with HSE06 and twice with dielectric-dependent PBE0, 6 runs (112 atoms): 280 to 652 s each on 16 vCPUs (AMD EPYC).", "melt and quench of the insulator on the channel with PET-MAD, 10 runs (240 atoms): 618 to 1,605 s each on 16 vCPUs (AMD EPYC, Intel Xeon).", "r²SCAN relaxation of the stack in our DFT code, 10 runs (240 atoms): 84 to 164 s each on 16 vCPUs (AMD EPYC, Intel Xeon)."]}